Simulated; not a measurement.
{"material": "amorphous Si₀.₇Y₀.₃O₁.₈₅ on InGaAs₂", "family": "amorphous insulators on silicon, germanium and other cubic channels", "design": {"channel": "InGaAs2", "host": "Si", "guest": "Y", "share": 0.3, "nitrogen": 0}, "what": "one cell of amorphous Si₀.₇Y₀.₃O₁.₈₅", "formula": "Y12O74Si28", "method": "Quenched from the melt with the learned potential PET-MAD, which also gave the vibrations, and relaxed with its cell in r²SCAN (our DFT code). The gap with vibrations is from one snapshot, so its difference from the gap at rest is noisy. A gap is at Γ. It passes over one filled level for every 20 anions, and up to as many empty ones that are spread over fewer than ten atoms. The optical permittivity is from r²SCAN in VASP.", "check_against_measurements": {"summary": "This method failed its check, against internal photoemission from one group on 12 channels and photoemission from seven groups on silicon. Between channels, a change in the insulator's conduction edge over the channel's valence edge was 0.68 eV off (root mean square), where 0.5 was allowed and predicting no change gives 0.70. A change of insulator was 0.69 eV off for electrons, against 0.64, and 0.87 for holes, against 0.92. Without silica, both were about twice as far off as predicting no change. Against internal photoemission, the conduction edges of insulators other than silica lay 0.5 eV too low on silicon, on average, and 0.5 eV too high on germanium. Barriers for holes were 0.7 eV too high on average, and Al₂O₃'s and HfO₂'s on silicon 0.9 to 2.3 eV too high. Nine of the alloy channels weren't compared, SiGe among them. The channel's gap, which the barrier for electrons subtracts, is unchecked, as are the density, the permittivity and the bonds.", "properties": {}}, "caveats": ["By our own rule, a cell is partly crystallised if its cations' strongest Bragg peak is over half a perfect crystal's. Glassy ones have 0.15 to 0.4 of it, and some lie between.", "The hybrid's gaps of these glasses can miss those of real films by about 2 eV either way. Silica's is 9.9 eV against a measured 8.9 (Afanas'ev and Stesmans, 2000)."], "quench_ps": 13.8, "partly_crystallised": false, "density_g_cm3": 3.092, "optical_permittivity_zz": 2.58, "gap_ev": {"r2scan": 5.313, "hse06": 6.403, "dielectric_dependent_pbe0": 8.517, "dielectric_dependent_pbe0_with_vibrations": 8.116}, "cations": {"Si": {"anions_around": 4.0, "median_bond_angstrom": 1.619}, "Y": {"anions_around": 6.417, "median_bond_angstrom": 2.324}}, "largest_force_left_ev_angstrom": 0.024, "structure_from_learned_potential": {"lattice_angstrom": [[11.86, 0.0, 0.0], [0.0, 11.86, 0.0], [0.0, 0.0, 11.86]], "sites_fractional": [["O", 0.599, 0.6214, 0.9259], ["O", 0.7157, 0.2049, 0.3639], ["O", 0.0856, 0.4881, 0.5449], ["Si", 0.8332, 0.8342, 0.9909], ["Si", 0.2098, 0.1824, 0.6095], ["O", 0.014, 0.8545, 0.7061], ["O", 0.869, 0.519, 0.5764], ["Si", 0.2252, 0.8259, 0.9971], ["Si", 0.5053, 0.4607, 0.4862], ["O", 0.1799, 0.1641, 0.0604], ["Si", 0.9676, 0.4238, 0.5753], ["O", 0.2239, 0.8458, 0.8622], ["O", 0.4991, 0.7374, 0.6941], ["Si", 0.7842, 0.5431, 0.681], ["Si", 0.6403, 0.1789, 0.7478], ["Si", 0.5612, 0.4014, 0.7031], ["Y", 0.3319, 0.7025, 0.8086], ["O", 0.2253, 0.1575, 0.4692], ["Si", 0.4374, 0.8147, 0.5995], ["O", 0.7625, 0.2353, 0.7639], ["O", 0.9623, 0.3232, 0.485], ["O", 0.3883, 0.5454, 0.9069], ["Y", 0.1342, 0.4033, 0.7897], ["Si", 0.0809, 0.1987, 0.1473], ["O", 0.2717, 0.6986, 0.0058], ["O", 0.7009, 0.8032, 0.9993], ["O", 0.2135, 0.582, 0.703], ["Si", 0.7637, 0.7722, 0.5669], ["O", 0.6873, 0.7569, 0.4568], ["Y", 0.9142, 0.1756, 0.6299], ["O", 0.4729, 0.8315, 0.8993], ["O", 0.9499, 0.519, 0.0925], ["O", 0.5564, 0.4187, 0.8391], ["O", 0.4926, 0.8114, 0.125], ["O", 0.2042, 0.3167, 0.6154], ["Y", 0.6361, 0.7741, 0.8234], ["Si", 0.7772, 0.0855, 0.3881], ["O", 0.5858, 0.3569, 0.4547], ["O", 0.7211, 0.3711, 0.0365], ["O", 0.3997, 0.4644, 0.4028], ["O", 0.0796, 0.703, 0.5658], ["O", 0.2011, 0.4484, 0.3127], ["O", 0.6795, 0.0012, 0.4483], ["Si", 0.9112, 0.6447, 0.1272], ["O", 0.2155, 0.2721, 0.8657], ["O", 0.4936, 0.1823, 0.362], ["O", 0.3165, 0.3423, 0.0574], ["O", 0.337, 0.961, 0.3724], ["O", 0.1075, 0.8464, 0.0621], ["O", 0.6471, 0.0864, 0.6489], ["Y", 0.1317, 0.3139, 0.4078], ["Si", 0.9088, 0.0126, 0.1744], ["O", 0.3124, 0.8333, 0.646], ["O", 0.0557, 0.3338, 0.1374], ["Y", 0.1552, 0.0004, 0.3644], ["O", 0.5497, 0.6971, 0.29], ["O", 0.3089, 0.0991, 0.6552], ["O", 0.142, 0.4886, 0.9827], ["O", 0.7885, 0.6451, 0.1816], ["Si", 0.6394, 0.9763, 0.5751], ["Si", 0.0776, 0.8209, 0.1927], ["O", 0.8463, 0.8669, 0.8578], ["Si", 0.5721, 0.6937, 0.421], ["O", 0.5043, 0.9397, 0.5761], ["O", 0.8816, 0.0966, 0.4696], ["O", 0.32, 0.9112, 0.0525], ["O", 0.8613, 0.9385, 0.072], ["O", 0.042, 0.0005, 0.854], ["O", 0.0075, 0.9351, 0.2376], ["O", 0.0926, 0.1258, 0.6514], ["O", 0.6807, 0.4548, 0.6661], ["O", 0.5274, 0.4674, 0.0629], ["Si", 0.2909, 0.5375, 0.3589], ["Si", 0.94, 0.9454, 0.7879], ["Si", 0.5054, 0.1333, 0.9734], ["Y", 0.404, 0.0847, 0.4795], ["O", 0.5489, 0.233, 0.0542], ["O", 0.0893, 0.9193, 0.5127], ["Si", 0.0178, 0.8224, 0.5722], ["Y", 0.2937, 0.5193, 0.0778], ["O", 0.7026, 0.8735, 0.6401], ["Si", 0.6045, 0.3491, 0.0981], ["O", 0.5819, 0.5722, 0.4769], ["Si", 0.2716, 0.2377, 0.9844], ["O", 0.9092, 0.7242, 0.0143], ["O", 0.7445, 0.6752, 0.6629], ["O", 0.9702, 0.3621, 0.698], ["Si", 0.4546, 0.8915, 0.0215], ["Y", 0.1805, 0.9696, 0.732], ["O", 0.3248, 0.6185, 0.2539], ["Si", 0.517, 0.5131, 0.9295], ["O", 0.5212, 0.0103, 0.0302], ["O", 0.3738, 0.1503, 0.9484], ["O", 0.2527, 0.6076, 0.4721], ["O", 0.8674, 0.0247, 0.7094], ["O", 0.5534, 0.2674, 0.6893], ["O", 0.9838, 0.3618, 0.9281], ["O", 0.1141, 0.1737, 0.2784], ["Y", 0.3753, 0.8022, 0.2752], ["O", 0.6008, 0.3449, 0.2342], ["O", 0.8105, 0.0323, 0.2657], ["O", 0.9652, 0.126, 0.1253], ["Si", 0.0335, 0.4261, 0.0373], ["Si", 0.5958, 0.2686, 0.3494], ["Si", 0.1637, 0.5982, 0.5762], ["O", 0.0071, 0.7056, 0.2076], ["O", 0.1875, 0.8302, 0.2703], ["O", 0.4572, 0.7588, 0.4715], ["Y", 0.8125, 0.3716, 0.8815], ["O", 0.8887, 0.8018, 0.5294], ["O", 0.8284, 0.5352, 0.8063], ["O", 0.5846, 0.1291, 0.8607], ["O", 0.4671, 0.4536, 0.6196], ["Y", 0.6261, 0.6761, 0.1182]]}, "structure_after_r2scan": {"lattice_angstrom": [[11.87, 0.081, 0.656], [0.081, 11.976, 0.464], [0.656, 0.464, 11.53]], "sites_fractional": [["O", 0.6154, 0.6237, 0.935], ["O", 0.755, 0.2225, 0.3929], ["O", 0.1282, 0.4792, 0.575], ["Si", 0.7965, 0.8387, 0.003], ["Si", 0.226, 0.1892, 0.5928], ["O", 0.9655, 0.8115, 0.7171], ["O", 0.9091, 0.5078, 0.5633], ["Si", 0.1959, 0.8205, 0.9907], ["Si", 0.5134, 0.4644, 0.4781], ["O", 0.164, 0.2007, 0.0116], ["Si", 0.0086, 0.4137, 0.5697], ["O", 0.1954, 0.8314, 0.8509], ["O", 0.5058, 0.7429, 0.7067], ["Si", 0.8034, 0.5285, 0.6625], ["Si", 0.652, 0.1748, 0.7563], ["Si", 0.5822, 0.4053, 0.6948], ["Y", 0.3321, 0.7024, 0.8173], ["O", 0.2574, 0.2108, 0.4483], ["Si", 0.4511, 0.8219, 0.6077], ["O", 0.7816, 0.2163, 0.7474], ["O", 0.0202, 0.3288, 0.4682], ["O", 0.4106, 0.5632, 0.9299], ["Y", 0.16, 0.4073, 0.7806], ["Si", 0.0672, 0.1906, 0.1216], ["O", 0.2576, 0.7003, 0.0103], ["O", 0.6628, 0.8152, 0.0219], ["O", 0.2351, 0.5905, 0.7025], ["Si", 0.7695, 0.7672, 0.5568], ["O", 0.6937, 0.7568, 0.4522], ["Y", 0.9314, 0.1698, 0.6035], ["O", 0.4594, 0.8476, 0.8988], ["O", 0.8998, 0.5116, 0.1109], ["O", 0.5708, 0.4362, 0.8285], ["O", 0.4281, 0.8116, 0.1282], ["O", 0.2374, 0.2898, 0.6717], ["Y", 0.6276, 0.7859, 0.8354], ["Si", 0.8083, 0.0975, 0.3845], ["O", 0.5972, 0.3627, 0.4512], ["O", 0.7317, 0.3255, 0.0103], ["O", 0.3969, 0.4482, 0.4215], ["O", 0.0818, 0.6897, 0.5689], ["O", 0.2173, 0.476, 0.3038], ["O", 0.7206, 0.0139, 0.4679], ["Si", 0.8631, 0.6384, 0.1434], ["O", 0.2636, 0.3896, 0.9213], ["O", 0.541, 0.1692, 0.3775], ["O", 0.2791, 0.3247, 0.1389], ["O", 0.2988, 0.9618, 0.3603], ["O", 0.0747, 0.826, 0.0668], ["O", 0.6352, 0.0641, 0.6869], ["Y", 0.1581, 0.3059, 0.3184], ["Si", 0.8942, 0.008, 0.161], ["O", 0.3207, 0.8381, 0.6497], ["O", 0.0206, 0.3177, 0.1527], ["Y", 0.1107, 0.9843, 0.3584], ["O", 0.5495, 0.771, 0.2889], ["O", 0.3105, 0.0824, 0.6216], ["O", 0.1147, 0.515, 0.0787], ["O", 0.7346, 0.637, 0.1995], ["Si", 0.6497, 0.9783, 0.5889], ["Si", 0.0383, 0.8008, 0.205], ["O", 0.8076, 0.8806, 0.8629], ["Si", 0.5776, 0.7144, 0.4105], ["O", 0.5193, 0.9428, 0.5662], ["O", 0.9329, 0.0924, 0.4263], ["O", 0.2743, 0.9222, 0.0247], ["O", 0.8337, 0.9397, 0.0736], ["O", 0.0169, 0.9871, 0.8207], ["O", 0.9734, 0.9227, 0.2385], ["O", 0.1042, 0.1263, 0.6166], ["O", 0.7021, 0.4514, 0.6309], ["O", 0.542, 0.4421, 0.0605], ["Si", 0.3163, 0.5363, 0.3562], ["Si", 0.9155, 0.9308, 0.7695], ["Si", 0.4984, 0.1459, 0.9958], ["Y", 0.3989, 0.0747, 0.4445], ["O", 0.5434, 0.2158, 0.0949], ["O", 0.091, 0.9063, 0.5384], ["Si", 0.0085, 0.8022, 0.5812], ["Y", 0.2849, 0.5211, 0.0911], ["O", 0.7046, 0.8601, 0.6408], ["Si", 0.6192, 0.3277, 0.0974], ["O", 0.5725, 0.58, 0.4237], ["Si", 0.2767, 0.2803, 0.0096], ["O", 0.87, 0.7261, 0.0245], ["O", 0.7626, 0.6597, 0.6496], ["O", 0.9895, 0.3376, 0.6946], ["Si", 0.4116, 0.901, 0.0201], ["Y", 0.1733, 0.957, 0.7034], ["O", 0.3822, 0.6098, 0.2457], ["Si", 0.5371, 0.5152, 0.9331], ["O", 0.4703, 0.018, 0.0415], ["O", 0.3845, 0.2072, 0.9591], ["O", 0.27, 0.626, 0.4551], ["O", 0.8681, 0.0087, 0.6675], ["O", 0.5756, 0.2713, 0.6958], ["O", 0.0091, 0.3961, 0.9351], ["O", 0.1177, 0.1433, 0.2412], ["Y", 0.3463, 0.7962, 0.3043], ["O", 0.64, 0.3351, 0.232], ["O", 0.8022, 0.0603, 0.2539], ["O", 0.969, 0.109, 0.0911], ["Si", 0.0108, 0.4385, 0.0662], ["Si", 0.6303, 0.2686, 0.3602], ["Si", 0.184, 0.6027, 0.5778], ["O", 0.9524, 0.6956, 0.2241], ["O", 0.1432, 0.8081, 0.283], ["O", 0.4617, 0.7589, 0.4874], ["Y", 0.8546, 0.339, 0.8649], ["O", 0.8984, 0.7986, 0.5075], ["O", 0.8298, 0.501, 0.7922], ["O", 0.5977, 0.1436, 0.8882], ["O", 0.4862, 0.4635, 0.6198], ["Y", 0.5765, 0.6774, 0.1345]]}, "run_times": ["r²SCAN and HSE06 on the channel's crystal in our DFT code (8 atoms): 279 s on 16 vCPUs (AMD EPYC).", "melt, quench and vibrations of the glass with PET-MAD, 6 runs (114 atoms): 1,018 to 1,078 s each on 4 vCPUs (Intel Xeon).", "r²SCAN relaxation of the glass in our DFT code, 6 runs (114 atoms): 362 to 572 s each on 16 vCPUs (AMD EPYC, Intel Xeon).", "levels of the glass in our DFT code, once with HSE06 and twice with dielectric-dependent PBE0, 6 runs (114 atoms): 192 to 746 s each on 16 vCPUs (AMD EPYC, Intel Xeon).", "melt and quench of the insulator on the channel with PET-MAD, 10 runs (251 atoms): 561 to 1,678 s each on 16 vCPUs (AMD EPYC, Intel Xeon).", "r²SCAN relaxation of the stack in our DFT code, 10 runs (251 atoms): 242 to 694 s each on 16 vCPUs (AMD EPYC, Intel Xeon)."]}